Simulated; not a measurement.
{"material": "amorphous La₄₀Al₃₈Ge₂₂ oxide", "family": "optical oxide films and glasses", "design": {"base": "Ge", "second": "La", "second_percent": 40, "third": "Al", "third_percent": 38, "fourth": null, "fourth_percent": 0}, "nominal_atomic_percent": {"Al": 14.56, "Ge": 8.43, "La": 15.33, "O": 61.69}, "method": "One cell of this glass, which learned potentials quenched from the melt and DFT then relaxed. One cell's values scatter about the glass's. Springs kept the hot anions from pairing. So fast a quench leaves more disorder than a real glass has, and the composition may really crystallise or unmix. VASP then calculated the cells in r²SCAN+rVV10 at one k-point, without spin. A cell counts as relaxed if no force is over 0.15 eV/Å. A learned potential proposes how the ions follow a strain or a field, and directions in which it slides are pinned. That can leave one cell's modulus a fifth too high. The moduli are Voigt's averages, an upper bound. Neighbours are counted within 1.32 times the cation's usual distance to its three nearest anions, and their means are over the cations. The mean bond length averages each kind of bond's median. The formation energy is from the elements' crystals and molecules, whose runs had their own cutoff and k-meshes, with no correction. The electrons' responses are plain r²SCAN's. The spectrum is of independent electrons on a finer mesh, with the empty bands raised by HSE06's shift. Tauc's line is fitted where α is 30,000 to 200,000 per cm, and no gap is given where it ends well below the cells' lowest transitions. The index is at 633 nm, from ε∞ in a finite field, with that spectrum's dispersion.", "check_against_measurements": {"summary": "Against measurements on dense films and bulk glasses of oxides and oxynitrides, this method's mean error, and its root-mean-square error in a change, were: density 1% low and 5% (45 cases); Young's modulus 18% low and 21% (29 cases); index 1% high and 3% (34 cases); dielectric constant κ 3% low and 37% (76 cases); Tauc gap 13% low and 23% (31 cases, and 1 with no value). Over amorphous materials of all sorts, they were 1% high and 2% for 50 bond lengths, and 1% high and 13% for 53 coordination numbers. No formation energy or thermal conductivity was compared.", "properties": {"density": {"bar": "met", "least_change_taken_as_resolved": "12%"}, "Young's modulus": {"bar": "missed, with an error in a change of 21% (23% among films), against a bar of 11% and 64% for predicting no change", "least_change_taken_as_resolved": "26%"}, "refractive index": {"bar": "missed, with an error in a change of 4.1% among films, against a bar of 3.5% and 19% for predicting no change", "least_change_taken_as_resolved": "7%"}, "dielectric constant κ": {"bar": "missed, with an error in a change of 37% (45% among films), against a bar of 15% and 90% for predicting no change", "least_change_taken_as_resolved": "57%"}, "Tauc gap": {"bar": "missed, with an error in a change of 23%, against a bar of 9% and 39% for predicting no change", "least_change_taken_as_resolved": "26%"}, "mean bond length": {"bar": "missed, with an error in a change of 2.7% among films, against a bar of 2% and 22% for predicting no change", "least_change_taken_as_resolved": "4%"}, "mean coordination number": {"bar": "missed, with an error in a change of 13% (15% among films), against a bar of 10% and 69% for predicting no change", "least_change_taken_as_resolved": "17%"}}}, "atoms_in_the_cell": {"Al": 15, "Ge": 9, "La": 15, "O": 63}, "density_g_per_cm3": 4.936, "youngs_modulus_gpa": 93.703, "mean_coordination": 5.538, "mean_bond_length_angstrom": 2.151, "formation_energy_ev_per_atom": -3.092, "bulk_modulus_gpa": 76.85, "shear_modulus_gpa": 36.129, "failures": [], "structure_from_the_learned_potential": {"cubic_cell_side_angstrom": 11.206, "positions_angstrom": {"Al": [[8.82, 8.756, 3.454], [5.457, 9.295, 10.48], [3.438, 6.583, 10.591], [6.605, 1.944, 3.5], [5.678, 4.664, 4.535], [7.99, 5.776, 8.08], [0.963, 2.914, 2.567], [1.893, 7.102, 1.689], [10.319, 4.653, 8.369], [10.668, 1.252, 1.273], [5.315, 0.93, 9.567], [0.565, 3.542, 10.604], [0.936, 2.141, 7.509], [0.417, 4.012, 5.54], [8.443, 8.336, 9.584]], "Ge": [[1.086, 10.079, 7.228], [11.052, 5.968, 3.491], [8.821, 3.789, 4.08], [6.742, 7.561, 5.615], [6.418, 5.335, 10.309], [7.907, 2.163, 10.558], [2.678, 2.171, 9.823], [5.101, 11.005, 3.786], [2.828, 5.924, 4.767]], "La": [[7.225, 10.374, 7.236], [3.91, 4.438, 8.084], [10.345, 0.017, 9.54], [3.657, 8.349, 7.796], [5.341, 7.545, 2.27], [7.641, 10.496, 1.207], [10.127, 7.755, 6.184], [2.367, 9.261, 4.406], [4.169, 3.83, 1.276], [0.429, 7.394, 9.446], [10.226, 0.701, 4.866], [2.302, 10.147, 0.204], [8.989, 6.416, 0.968], [7.316, 2.67, 6.995], [3.367, 2.403, 4.881]], "O": [[0.269, 3.814, 7.406], [0.615, 2.115, 9.494], [0.152, 2.92, 0.964], [3.385, 6.142, 1.215], [6.565, 6.028, 0.757], [6.152, 6.489, 4.389], [9.166, 9.183, 8.202], [4.639, 5.152, 10.393], [2.253, 4.634, 5.793], [9.697, 8.245, 10.794], [5.792, 1.075, 4.902], [4.518, 10.555, 9.703], [1.149, 2.245, 5.66], [7.135, 9.442, 9.957], [7.859, 6.645, 6.594], [1.028, 8.219, 7.303], [1.681, 6.728, 3.647], [6.108, 0.549, 2.495], [7.958, 8.756, 5.044], [7.799, 6.633, 9.682], [8.639, 1.67, 9.063], [5.493, 9.456, 0.998], [2.757, 10.239, 6.682], [1.169, 9.919, 9.148], [8.398, 0.749, 6.254], [7.811, 8.159, 2.138], [0.107, 11.082, 0.43], [5.168, 9.297, 3.999], [2.739, 6.362, 8.901], [7.426, 3.84, 10.877], [10.165, 7.641, 3.68], [10.813, 4.856, 10.05], [3.389, 7.323, 5.65], [9.345, 5.094, 3.023], [2.751, 1.124, 11.187], [5.01, 3.884, 6.032], [6.061, 0.962, 7.999], [4.075, 5.213, 3.759], [9.929, 3.201, 5.278], [5.802, 8.444, 6.79], [2.683, 2.841, 2.638], [7.371, 4.154, 4.987], [5.605, 3.341, 3.203], [9.946, 6.357, 8.08], [3.402, 0.188, 3.806], [0.258, 9.895, 5.537], [4.478, 2.481, 9.737], [0.09, 1.406, 2.902], [9.106, 10.431, 3.081], [4.57, 7.868, 10.093], [0.189, 0.483, 7.422], [0.591, 4.232, 3.626], [6.312, 5.058, 8.491], [2.306, 3.815, 10.517], [2.653, 2.248, 8.0], [9.051, 1.36, 0.509], [0.22, 6.325, 1.713], [1.944, 7.623, 11.119], [8.695, 4.172, 8.065], [2.517, 8.734, 2.174], [10.946, 5.743, 5.309], [6.551, 1.078, 10.857], [8.315, 2.263, 3.31]]}}, "structure_relaxed_by_dft": {"cubic_cell_side_angstrom": 11.176, "positions_angstrom": {"Al": [[8.814, 8.737, 3.433], [5.445, 9.272, 10.447], [3.432, 6.555, 10.558], [6.596, 1.935, 3.48], [5.667, 4.666, 4.505], [7.958, 5.758, 8.049], [0.967, 2.887, 2.575], [1.889, 7.068, 1.683], [10.286, 4.644, 8.356], [10.646, 1.222, 1.283], [5.281, 0.944, 9.545], [0.548, 3.547, 10.602], [0.929, 2.139, 7.499], [0.415, 4.002, 5.527], [8.431, 8.308, 9.55]], "Ge": [[1.074, 10.06, 7.209], [11.029, 5.954, 3.479], [8.804, 3.787, 4.066], [6.713, 7.584, 5.589], [6.408, 5.315, 10.28], [7.891, 2.148, 10.524], [2.653, 2.177, 9.808], [5.097, 10.957, 3.773], [2.834, 5.9, 4.753]], "La": [[7.197, 10.371, 7.262], [3.895, 4.432, 8.061], [10.317, 0.004, 9.521], [3.625, 8.36, 7.793], [5.316, 7.508, 2.249], [7.625, 10.457, 1.2], [10.09, 7.734, 6.159], [2.344, 9.227, 4.397], [4.156, 3.798, 1.274], [0.433, 7.37, 9.423], [10.181, 0.697, 4.853], [2.327, 10.122, 0.222], [8.969, 6.377, 0.95], [7.293, 2.684, 6.954], [3.361, 2.353, 4.909]], "O": [[0.272, 3.813, 7.393], [0.612, 2.123, 9.478], [0.146, 2.899, 0.981], [3.371, 6.106, 1.199], [6.544, 5.993, 0.774], [6.131, 6.489, 4.375], [9.168, 9.177, 8.186], [4.628, 5.139, 10.358], [2.244, 4.606, 5.771], [9.676, 8.216, 10.767], [5.763, 1.079, 4.883], [4.501, 10.524, 9.658], [1.135, 2.226, 5.651], [7.128, 9.423, 9.93], [7.814, 6.665, 6.591], [1.021, 8.196, 7.276], [1.68, 6.7, 3.629], [6.092, 0.541, 2.478], [7.956, 8.757, 5.024], [7.755, 6.619, 9.653], [8.605, 1.629, 9.022], [5.459, 9.444, 0.993], [2.749, 10.246, 6.656], [1.2, 9.892, 9.119], [8.342, 0.743, 6.216], [7.8, 8.134, 2.126], [0.119, 11.027, 0.429], [5.188, 9.247, 4.001], [2.732, 6.35, 8.871], [7.442, 3.835, 10.843], [10.16, 7.631, 3.662], [10.758, 4.858, 10.046], [3.376, 7.3, 5.654], [9.324, 5.092, 3.006], [2.737, 1.137, 0.01], [4.993, 3.887, 6.003], [6.017, 1.003, 7.972], [4.08, 5.225, 3.718], [9.899, 3.192, 5.279], [5.765, 8.462, 6.776], [2.688, 2.817, 2.666], [7.354, 4.169, 4.964], [5.611, 3.342, 3.178], [9.895, 6.348, 8.072], [3.386, 0.148, 3.783], [0.243, 9.874, 5.518], [4.456, 2.495, 9.745], [0.115, 1.37, 2.903], [9.104, 10.412, 3.052], [4.566, 7.841, 10.07], [0.179, 0.487, 7.415], [0.576, 4.21, 3.618], [6.296, 5.016, 8.455], [2.287, 3.829, 10.503], [2.649, 2.241, 7.976], [9.044, 1.331, 0.489], [0.225, 6.296, 1.687], [1.947, 7.608, 11.087], [8.673, 4.155, 8.039], [2.544, 8.688, 2.172], [10.915, 5.727, 5.305], [6.519, 1.08, 10.835], [8.306, 2.256, 3.293]]}}, "run_times": ["melt and quench on the learned potential PET-MAD-S 1.6 (with VASP's single points, to correct its pressure), 6 runs (99 to 102 atoms): 7,802 to 11,258 s each on 4 vCPUs (AMD EPYC).", "r²SCAN+rVV10 relaxation in VASP, 6 runs (99 to 102 atoms): 672 to 7,399 s each on 16 vCPUs (AMD EPYC).", "r²SCAN response to a field in VASP, 4 runs (99 to 102 atoms): 1,150 to 3,312 s each on 16 vCPUs (AMD EPYC, Intel Xeon).", "r²SCAN+rVV10 force constants in VASP, 4 runs (99 to 102 atoms): 1,756 to 2,654 s each on 16 vCPUs (AMD EPYC).", "r²SCAN+rVV10 elastic constants in VASP, 6 runs (99 to 102 atoms): 2,235 to 8,581 s each on 16 vCPUs (AMD EPYC, Intel Xeon).", "HSE06 levels in VASP, 4 runs (99 to 102 atoms): 271 to 465 s each on 16 vCPUs (AMD EPYC, Intel Xeon).", "r²SCAN optical spectrum in VASP, 4 runs (99 to 102 atoms): 758 to 1,838 s each on 16 vCPUs (AMD EPYC, Intel Xeon)."]}